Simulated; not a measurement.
{"series": "Guests making the same hops into vacancies of amorphous Ta₄N₅, in which only the guest changes", "guest": "B", "host": "amorphous Ta₄N₅", "what": "One B atom on a site of Ta, hopping into a vacancy of that site's element beside it. A real glass needn't diffuse by vacancies, which can close up, above all when it's warm.", "method": "Plane-wave PAW DFT in our DFT code, in neutral cells at the host's own lattice, with a Gaussian smearing of 0.1 eV and no vibrational terms. r²SCAN relaxed the atoms to about 0.025 eV/Å, and ran climbing-image elastic bands to 0.06, at the one k-point (¼, ¼, ¼) and without the program's default test that a top has only one unstable direction. Its energies are single points with a search for lower electronic states, on a shifted 2×2×2 mesh, with a smooth cutoff centred on 510 eV, and are extrapolated to no smearing. PBEsol and RPBE have the same structures, scaled to the host's volume in that functional, with no relaxation or search of their own, so a very low barrier can come out negative. They start from r²SCAN's state, or for a foreign guest from V to Ni afresh, with a moment on it.", "search": "The learned potential PET-MAD-S 1.6 tried 24 random vacancies, each with up to three of its nearest like atoms. 24 stayed open at both ends of a hop with a barrier, and each took its easiest such hop. r²SCAN ran 12 of them for the host's own atom, and these are among those that it confirmed. So they aren't a fair sample of all its sites, and probably favour that atom over a guest. A guest starts from that atom's band. The potential also relaxed three bowed paths for it, and r²SCAN ran the lowest that went another way, if that was about as low. Other neighbours' hops, and the vacancy's way back round the guest, weren't tried.", "definitions": "The substitution energy is that of exchanging a host atom for the guest, with both elements as reservoirs. It and the binding count from any lower state to which the host relaxed once its atom was put back (host_settled_by_eV). A vacancy's formation energy is against its own element too. The binding is positive where the guest makes the vacancy cheaper to form. The barrier is the path's top over its start. The activation over the host's own atom is the guest's barrier, less that atom's on the same hop and less the binding. An element's reference is its crystal, relaxed in each functional: α-rhombohedral B; body-centred cubic Ta. A rate is (kT/h) exp(−barrier/kT), with that prefactor assumed, for a guest that is already at the start. It ignores the hop back, and so is no rate of diffusion. Neighbours lie within 0.45 Å of the sum of the two covalent radii. Charges and volumes are Bader's, and are null where the program warned of unstable basins at or beside the guest, and for Be, whose charges proved erratic. Moments are Hirshfeld's, and in a host that is otherwise no magnet a small one on the cell alone may be an artefact. atoms_near lists those within 3.6 Å of the guest, by their x, y and z from it in Å. band is at the one k-point, and gives each image's distance of the guest from its start in Å, and its energy in eV. Of the other bands, an unfinished one was usually stopped as too high, so its top is no saddle, and one to no well ends under 0.05 eV below its top. band's_warnings are the program's own codes. estimated_change_at_a_relaxed_volume_eV comes from the pressures and the bulk modulus, and isn't included in any value.", "lab_check": "This sort of host hasn't been checked. In metallic glasses, changes between guests in the main method's mean activation over the host's own atom missed those in measured activation energies of diffusion by 105% of their size.", "known_errors": "Sites differ, and one guest's barriers in one host scatter by a median 60% of their mean. A missed path leaves a barrier too high. Twice as many bowed paths from another seed moved 48 barriers by a mean of 0.000 eV (0.0% of their mean size). Going from the one k-point to the mesh moved 1309 barriers of voids and vacancies by a mean of 0.05 eV (5% of their mean size), and a 3×3×3 mesh then moved 16 voids' barriers by a mean of 0.02 eV (1% of their mean size). VASP's r²SCAN, on the same structures, differed from 23 barriers by a mean of 0.005 eV (0.5% of their mean size). The test of a top's order left 13 voids' barriers unchanged, 12 of them in metallic glasses. Three more, in trial cells of nitrides, gave no comparison, as the repeat found a lower start. No larger cell was tried.", "the_host": {"cells": "3 periodic cells with no surface, chosen from four or five for a low energy and no strong Bragg peak, though so small a cell can be partly ordered or demixed. Learned potentials quenched them from the melt (NEP89, under 1 GPa, at about 600 K/ps), with springs to keep hot anions from pairing. The learned PET-MAD-S 1.6 annealed each briefly and kept whichever of 330 or more local disturbances, swaps of unlike atoms among them, lowered it, and r²SCAN relaxed it to about zero stress. Such a glass can still settle further, and a deposited film can be more porous, less pure or crystalline.", "atoms_in_a_cell": {"N": 65, "Ta": 52}, "in_r²SCAN_without_spin": {"density_g_cm3": 12.26, "one_cell's_rough_bulk_modulus_GPa": 240, "states_at_the_Fermi_level_per_eV_and_atom": 0.22, "mean_Bader_charges_e": {"N": -1.66, "Ta": 2.08}}}, "over_the_hops": {"on_Ta_sites": {"substitution_energy_eV": {"count": 4, "mean": {"r²SCAN": 1.31, "PBEsol": 1.51, "RPBE": 1.11}, "r²SCAN's_range": [0.36, 2.52], "r²SCAN's_standard_error": 0.46, "methods'_agreement_beyond_0.05_eV": {"on_each_member's_sign": {"agree": 4, "disagree": 0}, "on_each_pair's_order": {"agree": 6, "disagree": 0}}}, "binding_to_the_vacancy_eV": {"count": 1, "mean": {"r²SCAN": 0.26, "PBEsol": 0.33, "RPBE": 0.16}, "methods'_agreement_beyond_0.05_eV": {"on_each_member's_sign": {"agree": 1, "disagree": 0}}}, "barrier_eV": {"count": 3, "mean": {"r²SCAN": 0.94, "PBEsol": 0.97, "RPBE": 0.84}, "r²SCAN's_range": [0.73, 1.31], "r²SCAN's_standard_error": 0.18, "methods'_agreement_beyond_0.05_eV": {"on_each_member's_sign": {"agree": 3, "disagree": 0}, "on_each_pair's_order": {"agree": 2, "disagree": 0, "too_close_to_tell": 1}}}, "activation_over_the_host's_own_atom_eV": {"count": 1, "mean": {"r²SCAN": -0.29, "PBEsol": -0.4, "RPBE": -0.28}, "methods'_agreement_beyond_0.05_eV": {"on_each_member's_sign": {"agree": 1, "disagree": 0}}}}}, "hops": [{"hop": 1, "cell": 1, "between_sites_of": "Ta", "left_the_site": "With no vacancy beside it, the guest slid 1.1 Å off the site.", "doubts": ["At the start, the guest lies over 1 Å from its place in the hop of the host's own atom."], "barrier_eV": {"r²SCAN": 1.31, "PBEsol": 1.43, "RPBE": 1.22}, "end_over_start_eV": {"r²SCAN": 0.99, "PBEsol": 1.06, "RPBE": 0.88}, "substitution_energy_eV": {"r²SCAN": 1.41, "PBEsol": 1.67, "RPBE": 1.15}, "binding_to_the_vacancy_eV": {"r²SCAN": 0.26, "PBEsol": 0.33, "RPBE": 0.16}, "activation_over_the_host's_own_atom_eV": {"r²SCAN": -0.29, "PBEsol": -0.4, "RPBE": -0.28}, "barrier_of_the_host's_own_atom_eV": {"r²SCAN": 1.34, "PBEsol": 1.49, "RPBE": 1.34}, "vacancy's_formation_energy_with_no_guest_eV": {"PBEsol": 1.95, "RPBE": 0.97}, "log10_of_the_hop's_rate_per_s": {"100 °C": {"r²SCAN": -4.8, "PBEsol": -6.4, "RPBE": -3.6, "spread": 2.8}, "400 °C": {"r²SCAN": 3.4, "PBEsol": 2.5, "RPBE": 4.0, "spread": 1.5}}, "in_r²SCAN": {"with_no_vacancy": {"distance_from_the_site_Å": 1.1, "neighbours": {"N": {"count": 3, "shortest_Å": 1.46, "mean_Å": 1.48}, "Ta": {"count": 3, "shortest_Å": 2.7, "mean_Å": 2.8}}, "charge_e": 2.26, "volume_Å³": 1.9, "moment_μB": 0.0}, "at_the_start": {"neighbours": {"N": {"count": 3, "shortest_Å": 1.45, "mean_Å": 1.48}, "Ta": {"count": 2, "shortest_Å": 2.74, "mean_Å": 2.86}}, "charge_e": 2.28, "volume_Å³": 2.0, "moment_μB": 0.0, "atoms_near": "N -0.64 0.57 -1.17; N 0.79 0.89 0.88; N 0.08 -1.32 0.71; Ta 1.20 -0.39 2.43; N 2.31 0.76 -1.58; N -1.86 2.03 1.05; Ta 0.66 2.20 -1.90; Ta 2.70 1.62 0.27; Ta 0.98 -3.02 0.07; Ta -2.22 1.98 -1.12; Ta 0.10 2.88 1.46; N -0.13 -2.87 -1.60; Ta -1.93 0.79 2.57; Ta -1.62 -2.18 1.93; N -2.84 -0.78 1.69; N -0.55 -0.99 3.26; N 2.50 -2.19 -1.12; N 1.39 3.25 -0.13"}, "at_the_top": {"neighbours": {"N": {"count": 4, "shortest_Å": 1.52, "mean_Å": 1.65}, "Ta": {"count": 3, "shortest_Å": 2.86, "mean_Å": 2.91}}, "charge_e": 2.22, "volume_Å³": 2.1, "moment_μB": 0.0}, "moving_most_across_the_top": "the guest", "at_the_end": {"neighbours": {"N": {"count": 3, "shortest_Å": 1.46, "mean_Å": 1.5}, "Ta": {"count": 2, "shortest_Å": 2.83, "mean_Å": 2.88}}, "charge_e": 2.26, "volume_Å³": 2.1, "moment_μB": 0.0}, "jump_Å": 1.09, "neighbours_left_behind": 3, "other_atoms_that_moved_over_1_Å": ["N 1.1"], "band": [[0.0, 0.0], [0.1, 0.22], [0.2, 1.06], [0.5, 1.32], [0.7, 1.36], [0.9, 1.02], [1.0, 0.98], [1.1, 0.97]], "moved_with_spin": false, "rise_in_the_cell's_pressure_from_start_to_top_GPa": 0.89, "estimated_change_at_a_relaxed_volume_eV": {"barrier": 0.01}}, "notes_on_the_results": {"doubts": ["At the end, a host atom lies over 1 Å from its place in the hop of the host's own atom."]}}, {"hop": 2, "cell": 1, "between_sites_of": "Ta", "no_binding": "Beside the vacancy the guest led to an arrangement that is lower for the host's own atom too, and that gain would count as binding.", "doubts": ["Some of these results are doubtful; see the notes after them."], "barrier_eV": {"r²SCAN": 0.73, "PBEsol": 0.58, "RPBE": 0.63}, "substitution_energy_eV": {"r²SCAN": 2.52, "PBEsol": 2.66, "RPBE": 2.23}, "barrier_of_the_host's_own_atom_eV": {"r²SCAN": 0.24, "PBEsol": 0.23, "RPBE": 0.36}, "vacancy's_formation_energy_with_no_guest_eV": {"r²SCAN": 3.36, "PBEsol": 3.97, "RPBE": 2.84}, "log10_of_the_hop's_rate_per_s": {"100 °C": {"r²SCAN": 3.0, "PBEsol": 5.1, "RPBE": 4.4, "spread": 2.1}, "400 °C": {"r²SCAN": 7.7, "PBEsol": 8.8, "RPBE": 8.4, "spread": 1.1}}, "host_settled_by_eV": {"r²SCAN": 0.04}, "in_r²SCAN": {"with_no_vacancy": {"distance_from_the_site_Å": 0.7, "neighbours": {"N": {"count": 2, "shortest_Å": 1.47, "mean_Å": 1.5}, "Ta": {"count": 3, "shortest_Å": 2.37, "mean_Å": 2.6}}, "charge_e": 1.03, "volume_Å³": 6.8, "moment_μB": 0.0}, "at_the_start": {"neighbours": {"N": {"count": 2, "shortest_Å": 1.44, "mean_Å": 1.46}, "Ta": {"count": 2, "shortest_Å": 2.53, "mean_Å": 2.65}}, "charge_e": 1.23, "volume_Å³": 7.0, "moment_μB": 0.0, "atoms_near": "N 0.40 -0.91 -1.04; N 1.09 0.26 0.97; Ta -2.38 0.81 -0.28; N 1.36 1.98 -1.25; Ta 0.40 0.74 -2.65; N -2.60 -1.20 -0.12; N -1.60 0.04 -2.49; Ta 0.59 0.10 2.99; N -0.74 -1.33 2.67; Ta 2.09 2.15 0.69; Ta 2.98 -0.73 0.83; Ta 1.72 -1.99 -1.87; Ta -0.57 2.81 1.82; N -2.47 2.29 1.26"}, "at_the_top": {"neighbours": {"N": {"count": 2, "shortest_Å": 1.35, "mean_Å": 1.37}, "Ta": {"count": 3, "shortest_Å": 2.66, "mean_Å": 2.8}}, "charge_e": 2.18, "volume_Å³": 2.9, "moment_μB": 0.0}, "moving_most_across_the_top": "the guest", "jump_Å": 3.24, "neighbours_left_behind": 4, "other_atoms_that_moved_over_1_Å": [], "band": [[0.0, 0.0], [0.7, 0.42], [1.1, 0.4], [1.2, 0.7], [2.1, 0.34], [2.8, -0.08], [3.3, -0.98], [3.0, -0.36], [3.2, -0.18], [3.2, 0.12], [3.2, -0.1]], "band_ended_unconverged_with_forces_eV_Å": {"at_its_top": 0.019, "largest": 0.184}, "other_bands'_tops_eV": ["1.37 (unfinished)"], "moved_with_spin": false, "rise_in_the_cell's_pressure_from_start_to_top_GPa": 0.01, "estimated_change_at_a_relaxed_volume_eV": {"barrier": 0.0}}, "notes_on_the_results": {"doubts": ["Between its ends the band dips 0.9 eV below both, so the barrier isn't that of leaving the lowest state on the way.", "At the end, a host atom lies over 1 Å from its place in the hop of the host's own atom."]}}, {"hop": 3, "cell": 3, "between_sites_of": "Ta", "no_barrier": "From both sites the guest relaxed to within 1 Å of one place, so it makes no hop between them.", "left_the_site": "With no vacancy beside it, the guest slid 1.0 Å off the site.", "no_binding": "The guest's places with and without the vacancy are 1.2 Å apart, so the difference between two sites might count as binding.", "substitution_energy_eV": {"r²SCAN": 0.93, "PBEsol": 1.05, "RPBE": 0.7}, "barrier_of_the_host's_own_atom_eV": {"r²SCAN": 0.69, "PBEsol": 0.67, "RPBE": 0.8}, "vacancy's_formation_energy_with_no_guest_eV": {"r²SCAN": 1.88, "PBEsol": 2.37, "RPBE": 1.44}, "in_r²SCAN": {"with_no_vacancy": {"distance_from_the_site_Å": 1.0, "neighbours": {"N": {"count": 3, "shortest_Å": 1.46, "mean_Å": 1.47}, "Ta": {"count": 3, "shortest_Å": 2.68, "mean_Å": 2.8}}, "charge_e": 2.25, "volume_Å³": 2.0, "moment_μB": 0.0}, "at_the_start": {"neighbours": {"N": {"count": 3, "shortest_Å": 1.47, "mean_Å": 1.49}, "Ta": {"count": 1, "shortest_Å": 2.7, "mean_Å": 2.7}}, "charge_e": 2.29, "volume_Å³": 2.0, "moment_μB": 0.0}}}, {"hop": 4, "cell": 3, "between_sites_of": "Ta", "no_binding": "The guest's places with and without the vacancy are 1.5 Å apart, so the difference between two sites might count as binding.", "doubts": ["Some of these results are doubtful; see the notes after them."], "barrier_eV": {"r²SCAN": 0.78, "PBEsol": 0.9, "RPBE": 0.67}, "end_over_start_eV": {"r²SCAN": -0.12, "PBEsol": -0.42, "RPBE": -0.22}, "substitution_energy_eV": {"r²SCAN": 0.36, "PBEsol": 0.65, "RPBE": 0.35}, "barrier_of_the_host's_own_atom_eV": {"r²SCAN": 1.38, "PBEsol": 1.4, "RPBE": 1.28}, "vacancy's_formation_energy_with_no_guest_eV": {"r²SCAN": 1.38, "PBEsol": 1.85, "RPBE": 1.02}, "log10_of_the_hop's_rate_per_s": {"100 °C": {"r²SCAN": 2.4, "PBEsol": 0.8, "RPBE": 3.8, "spread": 3.0}, "400 °C": {"r²SCAN": 7.3, "PBEsol": 6.4, "RPBE": 8.1, "spread": 1.7}}, "in_r²SCAN": {"with_no_vacancy": {"distance_from_the_site_Å": 0.6, "neighbours": {"N": {"count": 3, "shortest_Å": 1.45, "mean_Å": 1.48}, "Ta": {"count": 3, "shortest_Å": 2.63, "mean_Å": 2.79}}, "charge_e": 2.27, "volume_Å³": 1.7, "moment_μB": 0.0}, "at_the_start": {"neighbours": {"N": {"count": 3, "shortest_Å": 1.47, "mean_Å": 1.5}, "Ta": {"count": 2, "shortest_Å": 2.54, "mean_Å": 2.55}}, "charge_e": 2.24, "volume_Å³": 1.9, "moment_μB": 0.0, "atoms_near": "N 1.41 0.40 0.12; N -0.43 -1.06 0.99; N -1.18 0.42 -0.86; N -0.96 1.33 1.78; Ta -1.74 -1.77 -0.54; Ta 0.89 0.55 2.34; N -0.16 -2.33 -1.67; N 0.54 0.13 -2.95; Ta -2.48 1.72 0.35; Ta -2.04 -0.34 2.30; Ta 2.28 0.72 -1.96; N 1.29 2.45 -1.43; N 2.10 -1.12 2.40; Ta 2.40 2.43 0.38; Ta -1.50 0.22 -3.09; Ta 0.35 -2.39 2.47; Ta 3.39 -0.33 1.02"}, "at_the_top": {"neighbours": {"N": {"count": 2, "shortest_Å": 1.37, "mean_Å": 1.38}, "Ta": {"count": 2, "shortest_Å": 2.51, "mean_Å": 2.54}}, "charge_e": 2.08, "volume_Å³": 3.0, "moment_μB": 0.0, "atoms_near": "N 1.22 0.61 -0.01; N -0.71 -0.85 0.83; N -1.85 0.76 -1.18; Ta 0.68 0.90 2.24; N -1.18 1.62 1.57; Ta -2.07 -1.32 -0.78; N -0.50 -1.96 -1.85; N 1.81 -0.80 2.26; Ta 2.01 1.03 -2.12; Ta -2.28 -0.01 2.14; N 0.24 0.46 -3.10; Ta 0.08 -2.10 2.35; N 1.02 2.74 -1.54; Ta 3.17 -0.02 0.92; Ta -2.70 2.03 0.18; N 1.46 -2.90 0.98; N 2.43 -0.98 -2.33; Ta 2.17 2.76 0.22"}, "moving_most_across_the_top": "N, 2.3 Å from the guest", "at_the_end": {"neighbours": {"N": {"count": 4, "shortest_Å": 1.54, "mean_Å": 1.6}, "Ta": {"count": 2, "shortest_Å": 2.67, "mean_Å": 2.69}}, "charge_e": 2.27, "volume_Å³": 1.7, "moment_μB": 0.0}, "jump_Å": 1.89, "neighbours_left_behind": 2, "other_atoms_that_moved_over_1_Å": ["N 1.1"], "band": [[0.0, 0.0], [0.1, 0.21], [0.5, 0.74], [0.8, 0.51], [0.9, 0.42], [1.2, -0.09], [1.4, -0.17], [1.9, -0.07]], "band's_warnings": ["neb_end_point"], "other_bands'_tops_eV": ["0.74"], "moved_with_spin": false, "rise_in_the_cell's_pressure_from_start_to_top_GPa": 0.81, "estimated_change_at_a_relaxed_volume_eV": {"barrier": 0.0}}, "notes_on_the_results": {"doubts": ["At the start, a host atom lies over 1 Å from its place in the hop of the host's own atom."]}}], "run_times": ["r²SCAN relaxations and elastic bands in our DFT code, for a hop into a vacancy, 4 runs (116 atoms): 47 to 61 s each on one H200.", "searches for lower electronic states, and single points in r²SCAN, PBEsol and RPBE, in our DFT code, 5 runs (116 to 117 atoms): 42 to 170 s each on one H200.", "a search for paths on the learned potential PET-MAD-S 1.6, 4 runs (116 atoms): 86 to 804 s each on 4 vCPUs (AMD EPYC).", "r²SCAN relaxations and elastic bands in our DFT code, for a hop into a vacancy, 4 runs (116 atoms): 21 to 112 s each on one H100.", "searches for lower electronic states, and single points in r²SCAN, PBEsol and RPBE, in our DFT code, 11 runs (116 to 117 atoms): 42 to 128 s each on one H100.", "r²SCAN relaxations in our DFT code, of a guest on the host's site, 4 runs (117 atoms): 401 to 823 s each on 8 vCPUs (AMD EPYC, Intel Xeon).", "r²SCAN relaxation of an element's crystal in our DFT code, 2 runs (1 to 12 atoms): 8 to 11 s each on 8 vCPUs (AMD EPYC).", "PBEsol relaxation of an element's crystal in our DFT code, 2 runs (1 to 12 atoms): 7 to 8 s each on 8 vCPUs (AMD EPYC).", "RPBE relaxation of an element's crystal in our DFT code, 2 runs (1 to 12 atoms): 7 to 9 s each on 8 vCPUs (AMD EPYC)."]}